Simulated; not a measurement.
{"formula": "Tl2Mg(SO4)2·6H2O", "space_group": "P2_1/c", "property": "refractive index and optical absorption", "method": {"name": "r²SCAN by independent particles, moved to HSE06's gap, without excitons, local fields, phonons or spin–orbit coupling", "program": "dft", "known_error": "In our tests on 54 crystals with direct gaps over 1.2 eV, it missed the refractive index measured below the gap by 3% on average, while Abbe numbers were about a quarter too high, and absorption near the edge was often only half the measured."}, "notes": ["If p, d or f levels of Tl form a band edge, spin–orbit coupling mixes them, which can brighten a weak or forbidden transition, though not one that parity forbids, and can shrink the spread between polarisations.", "The onsets share the error of HSE06's gap. In our tests on 56 compounds of Tl, Pb or Bi, HSE06 without spin–orbit coupling missed the measured gap by 0.5 eV on average, and was usually too wide.", "Coordinates of k are in the reciprocal axes of the conventional cell.", "The remaining notes are on the crystal's structure and ground state.", "The gap in r²SCAN is typically 20 to 30% too narrow, by our tests.", "With spin–orbit coupling a gap in r²SCAN is usually too narrow, so it needn't be nearer the real one than the gap without."], "caution": "Some of these results are doubtful; see the notes after them.", "values": {"refractive_index_at_long_wavelengths": 1.62, "electronic_permittivity": 2.63, "refractive_index_at_589_nm": 1.64, "refractive_index_at_589_nm_by_polarisation": {"at 51° from c": 1.63, "along b": 1.64, "at 35° from a": 1.65}, "birefringence_at_long_wavelengths": 0.011, "birefringence_at_589_nm": 0.012, "abbe_number": 49, "onset_of_direct_absorption_at_1_per_μm_eV": 6.29, "onset_above_band_gap_eV": 0.19, "onset_of_direct_absorption_at_10_per_μm_eV": 6.62, "direct_absorption_at_589_nm_per_μm": 0, "efficiency_of_an_ideal_solar_cell_0.5_μm_thick_by_direct_absorption_percent": 0.0}, "measured": ["Measured: refractive index 1.59 (at 589 nm, greatest principal value).", "Measured: refractive index 1.57 (powder, at 589 nm, least principal value, grain immersion in white light).", "Measured: refractive index 1.566 (at 589 nm, least principal value).", "Measured: refractive index 1.5836 (at 589 nm, middle principal value).", "Measured: refractive index 1.5949 (at 589 nm, greatest principal value).", "Measured: size of the birefringence 0.0244 (monoclinic Tutton's salt, single crystal, at 589 nm)."], "structure": {"cell": {"a": 6.206, "b": 12.352, "c": 9.184, "beta": 105.94}, "sites": [["Tl", "4e", 0.3475, 0.1498, 0.6313], ["Mg", "2a", 0, 0, 0], ["H", "4e", 0.007, 0.6888, 0.6458], ["H", "4e", 0.0716, 0.5985, 0.7701], ["H", "4e", 0.0906, 0.1249, 0.2469], ["H", "4e", 0.3215, 0.0913, 0.2182], ["H", "4e", 0.3273, 0.6441, 0.5242], ["H", "4e", 0.3426, 0.5596, 0.4018], ["S", "4e", 0.2676, 0.6346, 0.0927], ["O", "4e", 0.021, 0.1129, 0.8336], ["O", "4e", 0.0544, 0.6738, 0.1189], ["O", "4e", 0.1637, 0.1076, 0.1682], ["O", "4e", 0.2219, 0.5695, 0.9525], ["O", "4e", 0.2968, 0.5681, 0.4949], ["O", "4e", 0.389, 0.5652, 0.222], ["O", "4e", 0.4126, 0.7283, 0.0831]], "relaxed_in": "r²SCAN", "starting_structure": "a calculated one from the Materials Project"}, "ground_state": {"method": "r²SCAN", "program": "dft", "energy_above_hull_meV_per_atom": 0, "magnetic_order": "none"}, "notes_on_the_results": {"notes": ["Every transition is moved up by 0.95 eV, which makes the least direct gap 6.13 eV, as in HSE06. The band gap in HSE06 is 6.11 eV, and without phonons nothing is absorbed between the two.", "The transition across r²SCAN's least direct gap, at the zone-boundary point k = (0.5, 0, 0), is forbidden or nearly so: its Kane energy 2|p|²/m is under 0.01 eV. The first transition at that point whose mean Kane energy is 1 eV or more lies 0.93 eV higher.", "Some polarisation reaches 1 per μm at 6.24 eV, and at 6.56 eV all of them do, a spread of 0.32 eV. The first polarisation lies along b and the last at 3° from c, 90° apart.", "Up to 13 eV, the mean ε₂, smoothed by 0.1 eV, has peaks of 2.9 at 7.6 eV, 2.8 at 8.6 eV and 2.4 at 11.2 eV.", "Spin–orbit coupling, which is left out, narrows the least direct gap by 0.30 eV, and may move the onsets by as much.", "The remaining notes are on the crystal's structure and ground state.", "The ground state's band edges weren't searched for again with spin–orbit coupling, so its gap with that may be too wide."]}, "run_times": {"this_property": ["HSE06 single point with band energies (62 atoms, 12 k-points, bands at 8 k-points): 37 s on 32 vCPUs (AMD EPYC).", "r²SCAN single point with independent-particle optics (62 atoms, 36 k-points, 18-point k-mesh for the optics, 302 bands, k·p interpolation between the k-points): 73 s on 16 vCPUs (AMD EPYC).", "r²SCAN single point with independent-particle optics (62 atoms, 36 k-points, 1 k-point for the optics, 105 empty bands): 29 s on 16 vCPUs (AMD EPYC).", "Together these used 47 vCPU-minutes."]}}